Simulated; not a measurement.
{"formula": "Pd3In7", "space_group": "Im-3m", "property": "optical response and colour of a metal", "method": {"name": "r²SCAN", "program": "dft", "known_error": "In our tests on 21 metals, its reflectance near 633 nm missed the measured one by 4 percentage points in the median, but by 19 to 28 in copper, TiN and AuAl₂, and in an earlier test by 38 in VN."}, "notes": ["The spectrum is that of independent particles, without local fields or spin–orbit coupling. The free electrons' damping isn't calculated, but taken as 0.1 eV. The transitions between bands are smeared by 0.1 eV, and their lifetimes, which would smooth peaks and dips, are left out.", "A reflectance is a flat surface's at normal incidence, and the colour is that of its mirror reflection in daylight. They and ε are means over polarisations. The film is free-standing and has that mean ε, and the sunlight is AM1.5G. The sphere is far smaller than the wavelength, and a value for a range is a mean over photon energy.", "The lowest plasmon is taken as the first energy at which ε₁ rises through zero with an ε₂ under 2, or under 5 if that zero is sharp. The strongest peak of energy loss can lie far higher. Over 8 eV ε₁ often grazes zero, so the plasmon can be many eV wide, and another zero could have counted. Its energy hasn't been tested against measurement."], "values": {"unscreened_plasma_energy_of_free_electrons_eV": 4.91, "lowest_plasmon_eV": 11.89, "interband_onset_eV": null, "reflectance_percent": {"450 nm": 70, "550 nm": 68, "633 nm": 68, "650 nm": 68}, "permittivity_at_633_nm": {"ε1": -12, "ε2": 30}, "interband_ε2": {"0.5 eV": 34, "0.75 eV": 37, "1 eV": 39, "1.25 eV": 45, "1.5 eV": 43, "2 eV": 28, "3 eV": 11, "5 eV": 5.1}, "plasmonic_quality_−ε1/ε2_at_633_nm": 0.39, "colour_CIELAB": {"L*": 86, "a*": 0, "b*": -2, "C*": 2}, "sunlight_absorbed_by_an_opaque_piece_percent": 32, "daylight_through_a_10_nm_film_percent": 15, "absorption_of_a_small_sphere_in_water_um2_per_um3": {"400 to 700 nm": 11, "700 to 1350 nm": 3.3}, "mean_interband_ε2_from_800_to_2500_nm": 40}, "structure": {"cell": {"a": 9.503}, "sites": [["Pd", "12e", 0.3483, 0, 0], ["In", "12d", 0.25, 0, 0.5], ["In", "16f", 0.1618, 0.1618, 0.1618]], "relaxed_in": "r²SCAN", "starting_structure": "a calculated one from the Materials Project"}, "ground_state": {"method": "r²SCAN", "program": "dft", "energy_above_hull_meV_per_atom": 0, "magnetic_order": "none"}, "notes_on_the_results": {"notes": ["The mean ε₁ first rises through zero at 0.92 eV, but with an ε₂ of 40 that is too damped to count as a plasmon. The lowest zero that is sharp, or has little loss, is the plasmon at 11.89 eV.", "Up to 8 eV, the mean ε₂ of the transitions between bands has a local peak of 45 at 1.2 eV. It is already over 1 at 0.3 eV, the lowest energy that is looked at, so no onset is given. A clear window, in which it stays under 1 just above the plasmon, is looked for only where the plasmon lies under 5 eV.", "The absorption of a small sphere of it in water has no strong, clear peak between 0.5 and 5 eV, but rises to 104 μm² per μm³ by 5 eV. The sphere's plasmon needs ε₁ near −3.5 and a small ε₂."]}, "run_times": {"this_property": ["r²SCAN single point with independent-particle optics (20 atoms, 6×6×6 k-mesh, 152 empty bands): 22 min on 4 vCPUs (AMD EPYC 9R45)."]}}